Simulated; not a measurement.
{"formula": "Nb2RuPtSn2", "space_group": "I-42d", "property": "surface energy and band edges", "of": {"face": "(1 0 1)", "terminations": ["NbSn, with Pt at 0.69 Å, NbSn at 1.42 Å and Ru at 2.08 Å beneath it as cut", "Pt, with NbSn at 0.73 Å and Ru at 1.39 Å beneath it as cut"]}, "method": {"name": "r²SCAN on a slab, with HSE06 for the band edges that are marked so", "program": "dft", "known_error": "In our tests on ten faces, ionisation energies were on average 0.4 eV off in HSE06 and 0.8 in r²SCAN, and up to 1.1 and 1.7 too low (MgO), and seven faces' affinities 0.3 and 0.4 eV off on average, and up to 0.9 and 1.2; the surface energy is untested."}, "notes": ["The band edges given are the crystal's own.", "The surface stress is rough: in our test on one face of a metal, it went from 0.8 to 1.9 N/m with the mesh and the thickness.", "The slab's two sides differ, so its energy and stress are their means, and any pair of numbers is in the order of the terminations.", "The slab is bare and stoichiometric. A learned potential (PET-OMat) chose its cut and starting positions, from which r²SCAN relaxed it, with its middle held. A reconstruction may have been missed.", "The values leave out spin–orbit coupling.", "The remaining notes are on the crystal's structure and ground state.", "In an intermetallic compound, boride, carbide or silicide of a transition metal, the gap in r²SCAN can be too wide as well as too narrow."], "caution": "Some of these results are doubtful; see the notes after them.", "structure": {"cell": {"a": 6.215, "c": 12.394}, "sites": [["Nb", "8d", 0.241, 0.25, 0.125], ["Ru", "4a", 0, 0, 0], ["Pt", "4b", 0, 0, 0.5], ["Sn", "8d", 0.7531, 0.25, 0.125]], "relaxed_in": "r²SCAN", "starting_structure": "a calculated one from the Open Quantum Materials Database", "slab": {"atoms": 36, "thickness_A": 16.7, "surface_cell": {"a": 6.21, "b": 7.6, "gamma": 114.1}}}, "values": {"mean_surface_energy_J_per_m2": 2.2, "ionisation_energy_eV": [4.7, 4.77], "electron_affinity_eV": [3.94, 4.01], "ionisation_energy_hse06_eV": [4.77, 4.94], "electron_affinity_hse06_eV": [3.63, 3.79], "work_function_eV": [4.29, 4.36], "mean_tensile_surface_stress_averaged_over_directions_N_per_m": 1.7, "outer_atoms_move_out_from_slab_middle_A": [{"Nb": -0.26, "Sn": 0.03}, {"Pt": -0.17}]}, "ground_state": {"method": "r²SCAN", "program": "dft", "energy_above_hull_meV_per_atom": 0, "magnetic_order": "none"}, "notes_on_the_results": {"notes": ["The slab has no gap, because its faces have states of their own or charge passes between them. Moments or a larger reconstruction could open a gap and lower the energy.", "The band edges in HSE06 rest on its gap for the crystal, of 1.15 eV. In our tests on eight semiconductors of Ru or Ir, HSE06's gaps were 0.3 eV wider than measured on average, and r²SCAN's were the nearer in six.", "HSE06 was run on a mesh that is coarse for a slab with no gap, so its band edges are less sure.", "The cut breaks 13.9 Nb–Sn (3.10 to 3.18 Å), 7.0 Nb–Pt (2.72 Å), 7.0 Pt–Sn (2.70 Å), 2.3 Nb–Ru (2.66 Å) and 2.3 Ru–Sn (2.68 Å) bonds per nm², for the two new faces together.", "Another cut of this face gives 2.19 J/m², as the mean of its two sides.", "Another cut of this face gives 2.24 J/m²."]}, "run_times": {"this_property": ["The learned potential PET-OMat, first guess at the structure, which DFT may not use (12 atoms): 6 s on 4 vCPUs (AMD EPYC).", "The learned potential PET-OMat, screening and relaxations of candidate slabs, 4 runs (at most 128 atoms): from 33 s (1 face) to 4.7 min (12 faces) on 16 vCPUs (AMD EPYC), summing to 7.2 min.", "r²SCAN relaxation in a fixed cell, 18 runs (cell with vacuum): from 31 s (24 atoms, 16 k-points, 9 steps) to 6.6 min (72 atoms, 20 k-points, 6 steps) on 16 vCPUs, summing to 41 min.", "r²SCAN single point, 33 runs: from 22 s (48 atoms, 8 k-points, cell with vacuum) to 7.3 min (72 atoms, 45 k-points, cell with vacuum) on 16 vCPUs, summing to 84 min.", "r²SCAN single point, 3 runs: from 51 s (24 atoms, 16 k-points, cell with vacuum) to 59 s (12 atoms, 140 k-points) on 4 vCPUs (Intel Xeon), summing to 2.8 min.", "r²SCAN single point with band energies (60 atoms, 64 k-points, bands at 20 k-points, cell with vacuum): 11 min on 16 vCPUs (Intel Xeon).", "r²SCAN single point with band energies (12 atoms, 75 k-points, bands at 1 k-point): 14 s on 4 vCPUs (Intel Xeon).", "HSE06 single point with band energies (12 atoms, 75 k-points, bands at 3 k-points): 87 s on 16 vCPUs (Intel Xeon).", "HSE06 single point, 6 runs (cell with vacuum): from 3.7 min (36 atoms, 9 k-points) to 20 min (48 atoms, 8 k-points) on 16 vCPUs (Intel Xeon), summing to 50 min.", "Together these used 52 vCPU-hours.", "These runs were for 6 cuts of its faces together."]}}